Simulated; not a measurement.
{"material": "amorphous SiO₂/largely crystalline HfO₂ with an oxide layer of 75% Be and 25% Sr", "family": "dipole layers between amorphous silica and largely crystalline hafnia", "design": {"dopant": "Be", "codopant": "Sr", "share": 25}, "added_cations_1e14_per_cm2": {"Be": 5.44, "Sr": 1.81}, "method": "Learned potentials made this structure. NEP89 quenched the two films, and PET-MAD relaxed them, and then, with every mass set to 25 u, melted the middle of the stack at 5000 K, held it at 3200 K for 4.5 ps, cooled it to 1400 K in 9 ps and then to 100 K, and relaxed it. r²SCAN at 500 eV (PAW, Γ point, dipole correction) then relaxed it for up to 12 steps, towards 0.12 eV/Å. Atoms tagged 0 stayed where the potentials put them, and those tagged 2 moved as one body. The undoped stacks' and crystalline oxides' values were calculated beforehand in the DFT code, with the same PAW files. A threshold shift is the vacuum step of a blank, which is the same stack with a layer of HfO₂, less this stack's.", "check_against_measurements": "This method missed its check: for six elements, differences between mean shifts were 0.32 V off, where 0.25 was allowed and predicting no change gives 0.44. That supports a large change's direction, and not its size. The other quantities are unchecked. No measured shift was compared for Be. Measured with Sr alone, in other stacks: the most negative of five caps of unknown dose (Kirsch et al., Applied Physics Letters, 2008), whose shifts were 0.25 to 0.6 V in size (Sivasubramani et al., VLSI Symposium 2007).", "limits": "There is no silicon channel, gate metal or fixed charge, and the layer was put at the interface by hand. The potentials have no explicit long-range electrostatics. PET-MAD's energies favour large dipoles more than r²SCAN's do, so it probably exaggerates differences between layers. The slab's free faces can set its gap. The melt's height is fixed by an assumed volume for each oxide, which the added thickness mostly repeats.", "note": "This is one small glass. Its step scatters from glass to glass by 0.6 to 1.2 V, depending on the layer, so only the mean of many is a prediction. A state's shares are as the DFT code divides it among the atoms, and another division would give other shares.", "zero_of_the_shifts": "The blank only adds HfO₂ to HfO₂, which should shift nothing, yet its vacuum step lies 0.26 ± 0.05 V from that of the stack with no layer, for an unknown cause. So the zero of these shifts is unsure by about that much, and those from the blank were mostly more negative than the measured ones.", "threshold_shift_of_all_cells_V": {"mean": -0.321, "standard_error": 0.072, "cells": 128, "mean_from_the_stack_with_no_layer": -0.056}, "r2SCAN": {"vacuum_step_hafnia_less_silica_eV": -0.31, "slab_gap_eV": 4.238, "highest_filled_state_shares": {"O": 0.94, "Si": 0.0, "Hf": 0.05, "Be": 0.0, "Sr": 0.0}, "lowest_empty_state_shares": {"O": 0.39, "Si": 0.0, "Hf": 0.61, "Be": 0.0, "Sr": 0.0}, "threshold_shift_V": -1.618, "largest_force_left_eV_per_angstrom": 0.102, "dopants": {"Be": {"effective_coordination_number": 3.52, "oxygen_bond_angstrom": 1.609, "share_of_its_oxygens_on_Si": 0.32, "share_of_its_oxygens_on_Hf": 0.77}, "Sr": {"effective_coordination_number": 6.04, "oxygen_bond_angstrom": 2.564, "share_of_its_oxygens_on_Si": 0.79, "share_of_its_oxygens_on_Hf": 0.43}}, "Si_O_Si_bridges": 41, "oxygens_on_one_Si": 14, "O_O_bonds": 0}, "structure_from_the_learned_potentials": {"cell_angstrom": [10.5, 10.5, 28.0], "elements": "O O O O Si O O Si Si Si O O Si O O O O Si Si O O O O O Si Si O Si O O O O O Si Si Si O Si Si Si Si O O O O O O Si O O O O O O O O O O Si Si Si O O Si O O Si O O O Si O O O O O Hf O O Hf O O O O Hf O O O O O O O Hf O Hf O Hf O O Hf O O Hf Hf Hf Hf O Hf Hf O O Hf O O Hf O O O O O O Hf Hf O Hf O O O O O Hf Hf Hf O O Hf O Hf O O Hf O O O O Be O O Be O O Be O Sr Be O Be Sr O Be", "tags": "1011010000011000100100010110010101111111100011011001010111101110100100012111122221221221111122111222111211122112121221212111211212122222122112221111111111111111", "positions_angstrom": [[3.516, 6.965, 14.841], [8.428, 9.501, 7.543], [1.095, 2.857, 9.797], [1.394, 3.472, 12.376], [6.46, 1.243, 6.067], [7.641, 5.056, 16.667], [7.334, 5.438, 5.784], [0.918, 10.482, 6.581], [5.293, 10.36, 8.312], [8.407, 6.592, 6.242], [3.147, 2.494, 6.15], [9.542, 2.791, 16.813], [6.753, 8.298, 11.239], [2.041, 4.934, 6.12], [6.105, 4.55, 8.034], [6.341, 0.931, 7.659], [5.007, 10.381, 9.892], [0.314, 2.493, 8.394], [7.405, 8.448, 8.239], [1.764, 10.058, 10.427], [0.814, 1.424, 7.304], [8.409, 8.034, 5.412], [5.873, 8.886, 7.85], [4.675, 5.149, 10.261], [0.693, 5.272, 6.988], [5.025, 0.05, 11.49], [5.505, 1.529, 11.983], [3.574, 0.929, 6.195], [9.287, 2.164, 8.787], [5.284, 2.71, 9.712], [3.861, 0.274, 7.671], [3.637, 10.188, 12.191], [2.281, 0.068, 5.683], [0.608, 9.467, 9.434], [4.243, 5.838, 13.875], [1.987, 6.546, 15.195], [7.525, 7.516, 12.414], [1.557, 6.695, 9.651], [9.011, 1.253, 10.127], [8.049, 7.97, 13.946], [2.031, 9.983, 12.047], [7.872, 6.982, 7.734], [10.147, 10.115, 5.633], [5.003, 0.852, 5.397], [6.261, 9.639, 12.031], [0.478, 7.902, 9.968], [0.218, 3.897, 7.653], [6.388, 2.34, 10.839], [1.2, 0.578, 12.948], [9.927, 5.966, 6.217], [1.153, 6.205, 8.216], [5.44, 7.559, 10.729], [7.592, 0.254, 5.407], [3.052, 7.235, 9.923], [3.555, 4.084, 8.161], [7.4, 1.175, 10.25], [1.439, 5.462, 10.688], [7.171, 3.556, 11.458], [0.763, 3.978, 10.971], [6.264, 4.364, 6.402], [4.214, 6.556, 10.852], [9.796, 10.343, 9.842], [9.736, 4.467, 11.21], [4.898, 4.13, 9.074], [9.459, 1.938, 11.553], [6.743, 2.852, 5.952], [3.355, 4.049, 6.535], [8.511, 6.529, 14.522], [0.94, 9.397, 7.785], [4.732, 4.597, 5.847], [8.635, 9.6, 5.934], [7.604, 8.518, 9.871], [4.557, 9.306, 20.788], [6.3, 7.738, 17.961], [3.823, 6.313, 12.376], [3.243, 0.927, 19.002], [0.969, 3.6, 16.724], [7.326, 0.559, 22.547], [2.028, 9.304, 20.581], [0.786, 2.306, 22.17], [7.326, 7.562, 22.559], [5.831, 5.796, 14.126], [7.326, 4.054, 22.553], [4.883, 4.06, 22.596], [7.442, 4.741, 14.688], [4.882, 7.554, 22.598], [4.562, 2.308, 20.782], [9.426, 8.688, 13.485], [1.036, 10.017, 18.133], [1.104, 2.063, 18.006], [8.212, 4.073, 18.893], [1.025, 3.231, 14.788], [6.031, 2.306, 22.176], [9.804, 9.305, 20.79], [10.42, 2.171, 13.462], [1.155, 7.438, 18.563], [7.15, 1.756, 18.44], [4.884, 0.558, 22.598], [7.277, 5.814, 20.598], [6.03, 9.306, 22.179], [0.99, 7.773, 15.588], [3.673, 7.687, 19.016], [9.979, 0.684, 17.306], [0.781, 5.806, 22.172], [4.667, 3.736, 16.376], [0.408, 9.603, 14.451], [4.79, 5.427, 17.637], [3.443, 7.556, 21.067], [6.026, 5.807, 22.179], [5.725, 2.867, 17.707], [8.939, 0.748, 18.976], [8.69, 7.558, 21.081], [3.56, 4.405, 14.274], [7.276, 9.308, 20.594], [6.963, 5.914, 18.395], [4.56, 5.808, 20.779], [10.138, 4.06, 22.6], [3.1, 2.521, 16.455], [2.079, 7.559, 22.545], [5.986, 0.34, 18.906], [9.806, 5.81, 20.786], [2.916, 5.914, 18.413], [5.09, 9.154, 18.473], [9.504, 0.722, 14.413], [3.446, 4.057, 21.064], [9.46, 9.145, 16.508], [10.218, 5.198, 17.214], [2.033, 2.309, 20.581], [4.087, 9.752, 16.894], [2.079, 4.053, 22.538], [2.661, 0.581, 17.137], [3.448, 0.556, 21.064], [8.694, 4.058, 21.079], [10.139, 0.558, 22.599], [9.809, 2.31, 20.786], [0.784, 9.304, 22.171], [6.138, 3.245, 15.068], [8.696, 0.557, 21.076], [2.079, 0.554, 22.535], [2.158, 5.535, 16.548], [10.129, 7.258, 17.37], [2.03, 5.813, 20.586], [10.137, 7.554, 22.603], [7.281, 2.312, 20.592], [8.751, 3.511, 13.576], [8.648, 3.544, 11.882], [7.262, 9.006, 14.906], [8.679, 7.093, 18.699], [2.289, 2.348, 19.063], [7.776, 0.586, 16.675], [1.138, 0.404, 15.793], [8.923, 4.185, 17.478], [2.803, 3.959, 18.876], [10.328, 6.69, 12.404], [8.004, 9.619, 16.162], [1.529, 8.677, 12.864], [1.956, 4.205, 13.802], [7.035, 1.092, 14.3], [1.32, 5.684, 14.01], [1.408, 8.933, 19.106]]}, "structure_after_r2SCAN": {"cell_angstrom": [10.5, 10.5, 28.0], "elements": "O O O O Si O O Si Si Si O O Si O O O O Si Si O O O O O Si Si O Si O O O O O Si Si Si O Si Si Si Si O O O O O O Si O O O O O O O O O O Si Si Si O O Si O O Si O O O Si O O O O O Hf O O Hf O O O O Hf O O O O O O O Hf O Hf O Hf O O Hf O O Hf Hf Hf Hf O Hf Hf O O Hf O O Hf O O O O O O Hf Hf O Hf O O O O O Hf Hf Hf O O Hf O Hf O O Hf O O O O Be O O Be O O Be O Sr Be O Be Sr O Be", "tags": "1011010000011000100100010110010101111111100011011001010111101110100100012111122221221221111122111222111211122112121221212111211212122222122112221111111111111111", "positions_angstrom": [[3.557, 6.771, 14.812], [8.428, 9.501, 7.543], [1.158, 2.789, 9.752], [1.485, 3.311, 12.293], [6.46, 1.243, 6.067], [7.724, 4.778, 16.507], [7.334, 5.438, 5.784], [0.918, 10.482, 6.581], [5.293, 10.36, 8.312], [8.407, 6.592, 6.242], [3.147, 2.494, 6.15], [9.643, 2.516, 16.654], [6.753, 8.243, 11.196], [2.041, 4.934, 6.12], [6.105, 4.55, 8.034], [6.341, 0.931, 7.659], [5.012, 10.372, 9.882], [0.314, 2.493, 8.394], [7.405, 8.448, 8.239], [1.817, 9.968, 10.363], [0.814, 1.424, 7.304], [8.409, 8.034, 5.412], [5.873, 8.886, 7.85], [4.694, 5.155, 10.249], [0.693, 5.272, 6.988], [5.049, -0.006, 11.479], [5.51, 1.478, 11.96], [3.574, 0.929, 6.195], [9.287, 2.164, 8.787], [5.3, 2.717, 9.72], [3.861, 0.274, 7.671], [3.677, 10.066, 12.167], [2.281, 0.068, 5.683], [0.614, 9.416, 9.421], [4.309, 5.706, 13.805], [2.026, 6.312, 15.084], [7.456, 7.352, 12.324], [1.549, 6.658, 9.663], [9.016, 1.203, 10.094], [8.039, 7.77, 13.836], [2.077, 9.84, 11.975], [7.872, 6.982, 7.734], [10.147, 10.115, 5.633], [5.003, 0.852, 5.397], [6.304, 9.592, 12.007], [0.453, 7.854, 9.959], [0.218, 3.897, 7.653], [6.405, 2.305, 10.835], [1.216, 0.415, 12.837], [9.927, 5.966, 6.217], [1.153, 6.205, 8.216], [5.414, 7.6, 10.62], [7.592, 0.254, 5.407], [3.034, 7.216, 9.919], [3.555, 4.084, 8.161], [7.404, 1.136, 10.221], [1.473, 5.387, 10.658], [7.228, 3.481, 11.482], [0.83, 3.883, 10.939], [6.264, 4.364, 6.402], [4.225, 6.564, 10.823], [9.813, 10.305, 9.811], [9.797, 4.338, 11.168], [4.898, 4.13, 9.074], [9.485, 1.842, 11.522], [6.743, 2.852, 5.952], [3.355, 4.049, 6.535], [8.562, 6.337, 14.378], [0.94, 9.397, 7.785], [4.732, 4.597, 5.847], [8.635, 9.6, 5.934], [7.63, 8.512, 9.857], [4.612, 8.948, 20.597], [6.35, 7.406, 17.802], [3.892, 6.31, 12.352], [3.308, 0.575, 18.815], [1.058, 3.324, 16.648], [7.381, 0.201, 22.357], [2.083, 8.946, 20.391], [0.841, 1.948, 21.98], [7.381, 7.204, 22.369], [5.891, 5.653, 14.052], [7.381, 3.697, 22.363], [4.938, 3.702, 22.406], [7.485, 4.534, 14.544], [4.938, 7.196, 22.408], [4.616, 1.95, 20.592], [9.392, 8.522, 13.338], [1.107, 9.672, 17.938], [1.178, 1.708, 17.839], [8.256, 3.727, 18.7], [1.155, 3.03, 14.704], [6.086, 1.949, 21.986], [9.86, 8.947, 20.6], [10.498, 1.995, 13.432], [1.2, 7.112, 18.399], [7.213, 1.439, 18.267], [4.939, 0.2, 22.408], [7.332, 5.457, 20.408], [6.085, 8.948, 21.989], [0.993, 7.512, 15.44], [3.733, 7.346, 18.829], [10.056, 0.394, 17.147], [0.836, 5.449, 21.982], [4.717, 3.437, 16.198], [0.413, 9.366, 14.318], [4.848, 5.084, 17.504], [3.498, 7.198, 20.877], [6.08, 5.449, 21.989], [5.816, 2.53, 17.461], [9.003, 0.41, 18.796], [8.745, 7.2, 20.89], [3.648, 4.239, 14.124], [7.331, 8.95, 20.404], [6.996, 5.581, 18.24], [4.615, 5.45, 20.589], [10.193, 3.702, 22.41], [3.206, 2.165, 16.258], [2.134, 7.202, 22.355], [6.054, 0.014, 18.726], [9.861, 5.452, 20.596], [2.958, 5.595, 18.258], [5.151, 8.825, 18.31], [9.552, 0.526, 14.318], [3.501, 3.7, 20.874], [9.494, 8.876, 16.335], [10.273, 4.92, 17.078], [2.088, 1.951, 20.391], [4.154, 9.406, 16.721], [2.134, 3.695, 22.348], [2.742, 0.244, 16.95], [3.503, 0.199, 20.874], [8.749, 3.7, 20.889], [10.194, 0.2, 22.409], [9.864, 1.952, 20.596], [0.84, 8.946, 21.981], [6.192, 3.042, 14.856], [8.751, 0.2, 20.886], [2.134, 0.196, 22.345], [2.202, 5.264, 16.396], [10.16, 6.971, 17.224], [2.085, 5.455, 20.395], [10.192, 7.197, 22.413], [7.336, 1.954, 20.402], [8.866, 3.357, 13.52], [8.732, 3.394, 11.857], [7.255, 8.777, 14.818], [8.722, 6.781, 18.55], [2.35, 1.979, 18.881], [7.836, 0.339, 16.515], [1.207, 0.125, 15.617], [8.988, 3.892, 17.301], [2.791, 3.607, 18.63], [10.333, 6.497, 12.378], [8.041, 9.37, 16.037], [1.571, 8.504, 12.744], [2.049, 4.007, 13.694], [7.108, 0.873, 14.197], [1.4, 5.474, 13.867], [1.462, 8.602, 18.93]]}, "run_times": ["melt and quench of 2 cells with the learned potential PET-MAD, 64 runs (160 atoms): 2,404 to 5,234 s each on 4 vCPUs (AMD EPYC, Intel Xeon).", "r²SCAN relaxation, 128 runs (160 atoms): 104 to 851 s each on 16 vCPUs (AMD EPYC, Intel Xeon).", "HSE06 single point, 4 runs (160 atoms): 372 to 573 s each on 16 vCPUs (AMD EPYC, Intel Xeon)."]}